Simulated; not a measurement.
{"step": "Ta(CH3)(NH3)Cl2* → Ta(CH3)(NH2)Cl2* + H*", "face": "ε-TaN(10-11)", "about": "Part of a network of reactions for the thermal atomic layer deposition of TaN on itself. The slab was cut from the crystal at rev-vdW-DF2's lattice (a = 5.210, c = 2.913 Å), and is 9.2 Å thick, with its lowest 58% of atoms held and N outermost. In rev-vdW-DF2 it had the lowest surface energy of 12 endings with the film's own formula, of 4 low-index faces that aren't polar, each in its smallest cell. In rev-vdW-DF2's tests of this slab with Cl, CO and an adatom, a finer k-mesh than the energies' moved an energy of adsorption by up to 0.02 eV (0.7%), a wider cell (where the site was the same) by 0.006 eV (0.3%), and more held layers by 0.03 eV (1.1%), where the percentages are of those energies' mean size. Vibrations are taken on a rigid slab, so by the reduced mass the stretch of a bond to one of its N, other than H's, can be a quarter or more too low. The film is taken to be this form of the crystal, though it may grow in another, or be amorphous.", "method": "Plane-wave PAW DFT in our DFT code. rev-vdW-DF2 made the structures and vibrations, from starts that learned potentials proposed, and r²SCAN+rVV10, optB88-vdW and RPBE are single points on those structures. optB88-vdW is close kin to rev-vdW-DF2, so their agreement shows little, and RPBE has no dispersion, so it binds large fragments too weakly. A star marks what is adsorbed. Each fragment is alone in its cell on a clean face, where a film that grows is crowded and rough. Energies are electronic, with no zero-point energy unless they say so. The slab is Ta48N48, with its lowest 56 atoms held, in a cell of 1.12 nm² by 27.5 Å, with a dipole correction. Its k-mesh is 2×2 shifted for structures and 3×3 shifted for energies, which are extrapolated from a Gaussian smearing of 0.2 eV. Each energy had a search for lower electronic states. rev-vdW-DF2's also tested for a magnet, and the other methods have spin only where it found one. Wavenumbers are with the slab held still, so by the reduced mass the stretch of a bond to one of its atoms is too low, by up to about half where that atom is much the lighter. Reactants and products are each at their lowest found, and apart, from runs that aren't among those timed here. Atoms count as bonded within 1.22 times the sum of their covalent radii plus 0.1 Å, and hollows of different stacking aren't told apart.", "search": "The learned potential PET-MAD began 18 scans and 40 guesses with the bonds half made, and refined the lowest, which it also tried at 24 other places. Another learned potential climbed from 32 copies of the lowest tops. DFT tried 1 of the lowest paths, and a lower one may exist. Moves between sites and conformers are taken to be faster than the step. One calculator jumped between all these structures, which is the likely cause of any warning on its trajectory's energy.", "known_errors": ["Against 15 barriers of small molecules on Ru, Rh, Ir and NiAl, derived from measurements (three are those of functionals that match molecular beams, one of them RPBE), the mean absolute error was 0.41 eV (46% of the mean size) in rev-vdW-DF2, 0.50 (55%) in r²SCAN+rVV10, 0.35 (39%) in optB88-vdW and 0.16 (18%) in RPBE. On average rev-vdW-DF2 put the 7 from the gas 0.56 eV (77%) too low, the 5 splittings on the surface 0.29 eV (31%) too low and the 3 recombinations 0.28 eV (22%) too high. In rev-vdW-DF2, 29 differences between them of over 0.2 eV (0.87 on average) were 58% off, and 86% had the right sign. So rev-vdW-DF2 missed our pass mark (0.2 eV and 25%, with differences under 50% off and 85% right in sign). RPBE met it. Trends between faces are barely tested. No measured case had a halogen, a precursor or a large ligand, or was on Mo or a silicide.", "In all 26 whole reactions that were checked against tabulated enthalpies (of metal halides, carbonyls and RuO₄), all four methods put the way from the gaseous precursor to the film too far uphill, by a mean 1.6 to 1.9 eV a molecule (47% to 57% of the mean size). Their spread doesn't show this error, and how it's shared among the steps is unknown.", "A random 162 steps were searched again on PET-MAD alone, about three times as hard and from another seed. In rev-vdW-DF2 its top was over 0.1 eV lower (about 14% of a typical barrier) in 24, and that much higher in 11. Only 10 of the lower ones were converged saddles that lead to the products, and those were at most 0.5 eV lower.", "As a test of the program alone, VASP made r²SCAN+rVV10 single points on the same structures for 1099 steps of smaller fragments without spin. Its barriers differed from our DFT code's by a mean 0.004 eV (0.6% of their mean size), and by at most 0.03."], "outcome": "The top is a saddle that was converged on DFT's forces, with a negative curvature along its mode. DFT relaxations from its two sides gave the structures before and after it. Those could stop at 0.05 eV/Å, so either may be a shelf and no true minimum.", "top_above_the_reactants_eV": {"rev-vdW-DF2": 0.96, "r²SCAN+rVV10": 0.94, "optB88-vdW": 0.94, "RPBE": 0.98, "range": "0.04 eV, 4% of their mean size (0.02 eV without RPBE)"}, "reaction_energy_eV": {"rev-vdW-DF2": -1.26, "r²SCAN+rVV10": -1.34, "optB88-vdW": -1.26, "RPBE": -1.04, "range": "0.30 eV, 24% of their mean size (0.08 eV without RPBE)", "signs": "agree"}, "rates": {"about": "By transition-state theory, at kT/h over the highest in free energy of the top and the two sides, with no tunnelling, diffusion or count of equivalent paths. Where two fragments meet, a constant is per site, and is to be multiplied by both coverages. The adsorbate's atoms vibrate harmonically on a rigid slab, with imaginary modes and those under 50 cm⁻¹ raised to that, which understates the entropy of what is loosely bound.", "°C": [200, 300, 400], "forward": {"rev-vdW-DF2_zero_point_change_to_the_top_eV": -0.18, "rev-vdW-DF2_prefactor_over_the_top_at_300_°C_per_s": "6.7e+12", "log10_rate_constant_per_s": {"rev-vdW-DF2": [4.5, 6.0, 7.1], "r²SCAN+rVV10": [4.6, 6.1, 7.2], "optB88-vdW": [4.7, 6.2, 7.2], "RPBE": [4.3, 5.8, 6.9], "range": [0.4, 0.4, 0.3], "range_without_RPBE": [0.2, 0.2, 0.1]}}, "backward": {"rev-vdW-DF2_zero_point_change_to_the_top_eV": -0.05, "rev-vdW-DF2_prefactor_over_the_top_at_300_°C_per_s": "5.2e+13", "log10_rate_constant_per_s": {"rev-vdW-DF2": [-9.4, -5.3, -2.4], "r²SCAN+rVV10": [-10.1, -5.9, -2.9], "optB88-vdW": [-9.2, -5.1, -2.2], "RPBE": [-7.3, -3.5, -0.9], "range": [2.8, 2.4, 2.0], "range_without_RPBE": [0.9, 0.8, 0.7]}}}, "in_rev-vdW-DF2": {"apart": {"Ta(CH3)(NH3)Cl2*": "Ta to 2 N and 3 Ta; C to 1 Ta; H to 1 Ta; Cl to 2 Ta", "Ta(CH3)(NH2)Cl2*": "Ta to 2 N and 4 Ta; C to 1 Ta; H to 1 Ta; Cl to 1 Ta; N to 2 Ta", "H*": "H to 2 Ta"}, "along_the_path": {"before": {"eV_against_the_top_on_the_structures_mesh": -0.69, "parting_N8–H9_Å": 1.03, "bonded": "Ta to 2 N and 3 Ta; Cl to 1 Ta (×2)"}, "top": {"eV_against_the_top_on_the_structures_mesh": 0.0, "parting_N8–H9_Å": 1.38, "bonded": "Ta to 2 N and 3 Ta; Cl to 1 Ta (×2); H to 1 N and 1 Ta"}, "after": {"eV_against_the_top_on_the_structures_mesh": -1.2, "parting_N8–H9_Å": 2.6, "bonded": "Ta to 2 N and 3 Ta; Cl to 1 Ta (×2); N to 1 Ta; H to 1 N"}}, "at_the_top": {"bonds_to_the_slab_Å": {"Ta1–N(s)": [2.12, 2.45], "Ta1–Ta(s)": [2.65, 3.45, 3.46], "Cl6–Ta(s)": [2.52], "Cl7–Ta(s)": [2.52], "H9–N(s)": [1.3], "H9–Ta(s)": [2.25]}, "own_bonds_Å": {"Ta1–C2": 2.18, "Ta1–Cl6": 2.68, "Ta1–Cl7": 2.58, "Ta1–N8": 2.19}, "bader_charge_e": 0.05, "bader_charges_e": {"Ta1": 1.88, "C2": -0.44, "Cl6": -0.66, "Cl7": -0.65, "N8": -1.23}, "work_function_eV": {"clean": 4.28, "with_it": 4.05}, "d_band_centre_of_the_bonded_atoms_when_clean_eV": 0.9, "largest_move_of_a_slab_atom_Å": 0.14, "wavenumbers_cm-1": "1439i 50 75 89 109 124 149 157 172 187 195 217 240 261 373 419 447 486 547 608 639 751 1160 1227 1371 1378 1453 1514 2890 2953 2976 3317 3394", "structure_Å": "Ta1 0.00 0.00 1.21; C2 -0.75 -1.13 2.91; H3 -1.78 -1.51 2.76; H4 -0.77 -0.53 3.84; H5 -0.10 -2.00 3.09; Cl6 2.45 -0.96 1.71; Cl7 -2.04 1.46 1.85; N8 0.94 1.87 1.86; H9 0.38 2.85 1.07; H10 0.58 2.13 2.78; H11 1.96 1.95 1.92; Ta(s) -0.69 -0.24 -1.34; Ta(s) 1.29 2.37 -0.93; N(s) 1.35 0.36 -0.81; Ta(s) -1.88 2.34 -0.50; N(s) -0.17 -1.80 0.11; Ta(s) 3.50 -0.24 -0.46; N(s) -0.18 3.39 0.03"}}, "run_times": ["a search for a fragment's poses with the learned potential PET-MAD (107 atoms): 876 s on 16 vCPUs (AMD EPYC).", "a search for a step's saddles with the learned potential PET-MAD (107 atoms): 1,773 s on 16 vCPUs (AMD EPYC).", "rev-vdW-DF2 search for a saddle and its ends in our DFT code, with the learned potential PET-MAD choosing the steps, 2 runs (107 atoms): 1,170 to 1,396 s each on 16 vCPUs (Intel Xeon).", "rev-vdW-DF2 relaxation of a slab in our DFT code (96 atoms): 72 s on 16 vCPUs (AMD EPYC).", "rev-vdW-DF2 single point on a slab in our DFT code, with a search for lower electronic states, 2 runs (96 atoms): 88 to 674 s each on 16 vCPUs (AMD EPYC, Intel Xeon).", "r²SCAN+rVV10 single point on a slab in our DFT code, with a search for lower electronic states, 2 runs (96 to 107 atoms): 280 to 394 s each on 16 vCPUs (AMD EPYC).", "optB88-vdW single point on a slab in our DFT code, with a search for lower electronic states, 2 runs (96 to 107 atoms): 120 to 127 s each on 16 vCPUs (AMD EPYC, Intel Xeon).", "RPBE single point on a slab in our DFT code, with a search for lower electronic states, 2 runs (96 to 107 atoms): 103 to 127 s each on 16 vCPUs (AMD EPYC, Intel Xeon).", "searches for saddles and their ends with a learned potential, and not DFT (107 atoms): 24 s on one shared H100.", "a run of our DFT code that needed more memory (107 atoms): 811 s on 16 vCPUs (Intel Xeon).", "rev-vdW-DF2 single point on a slab in our DFT code, with a search for lower electronic states (107 atoms): 437 s on 32 vCPUs (AMD EPYC).", "rev-vdW-DF2 force constants of an adsorbate by finite differences in our DFT code, 2 runs (107 atoms): 1,508 to 2,682 s each on 16 vCPUs (Intel Xeon)."]}